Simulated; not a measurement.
{"formula": "C8H20I4N2Pb", "space_group": "P2_1/c", "property": "effective masses", "method": {"name": "r²SCAN+rVV10 without spin–orbit coupling or phonons, as the bare bands' conductivity masses, averaged over each edge's carriers at 300 K", "program": "The DFT code and BoltzTraP2 26.3.1", "known_error": "Without spin–orbit coupling, masses in compounds of Tl, Pb, Bi, Po or At can be far off, and in our tests on two lead chalcogenides were about four times the measured ones or more."}, "notes": ["A carrier's mass is the harmonic mean over directions.", "The distance to the next band is the least at one k-point, among the states within 0.1 eV of the edge.", "Spin–orbit coupling on its heavy atoms can change the masses markedly.", "Values are capped at 50 mₑ. A heavier mass is only rough, and the interpolation's noise can make it far too light.", "Coordinates of k are in the reciprocal axes of the conventional cell.", "The remaining notes are on the crystal's structure and ground state.", "Without spin–orbit coupling, the gap in r²SCAN+rVV10 of a halide of Tl or Pb is typically about 10% too narrow.", "With spin–orbit coupling a gap in r²SCAN+rVV10 is usually too narrow, so it needn't be nearer the real one than the gap without."], "caution": "The crystal's structure or ground state is in some doubt; see the notes after the results.", "values": {"electron_mass_mₑ": 0.37, "electron_masses_by_direction_mₑ": {"along b": 0.25, "along c": 0.25, "normal to the bc plane": "over 50"}, "electron_mass_within_layers_mₑ": 0.25, "electron_density_of_states_mass_mₑ": 2.1, "effective_density_of_conduction_states_at_300_K_per_cm3": 7.7e+19, "conduction_bottom_at": "Γ", "distance_to_the_next_conduction_band_eV": 0.0, "hole_mass_mₑ": 0.47, "hole_masses_by_direction_mₑ": {"along c": 0.32, "along b": 0.32, "normal to the bc plane": 15}, "hole_mass_within_layers_mₑ": 0.32, "hole_density_of_states_mass_mₑ": 0.76, "effective_density_of_valence_states_at_300_K_per_cm3": 1.7e+19, "valence_top_at": "zone-boundary point k = (0.5, 0, 0)", "distance_to_the_next_valence_band_eV": 0.49}, "structure": {"cell": {"a": 12.09, "b": 8.662, "c": 8.779, "beta": 96.49}, "sites": [["N", "4e", 0.2113, 0.0814, 0.624], ["H", "4e", 0.1275, 0.0608, 0.6184], ["H", "4e", 0.2226, 0.1898, 0.5787], ["H", "4e", 0.2101, 0.5726, 0.9396], ["H", "4e", 0.2409, 0.0834, 0.7394], ["H", "4e", 0.2751, 0.6429, 0.1169], ["H", "4e", 0.3623, 0.1057, 0.4138], ["H", "4e", 0.3768, 0.662, 0.8198], ["H", "4e", 0.4194, 0.1696, 0.6879], ["H", "4e", 0.4467, 0.7186, 0.998], ["H", "4e", 0.4703, 0.5195, 0.2209], ["Pb", "2a", 0, 0, 0], ["C", "4e", 0.2667, 0.5425, 0.0411], ["C", "4e", 0.3781, 0.0111, 0.4972], ["C", "4e", 0.4329, 0.6212, 0.9181], ["C", "4e", 0.4563, 0.0713, 0.6335], ["I", "4e", -0.0032, 0.6854, 0.187], ["I", "4e", 0.2687, 0.0229, 0.0268]], "relaxed_in": "r²SCAN+rVV10", "starting_structure": "a measured one from the Crystallography Open Database"}, "ground_state": {"method": "r²SCAN+rVV10", "program": "dft", "energy_above_hull_meV_per_atom": 44, "magnetic_order": "none"}, "notes_on_the_results": {"notes": ["The conduction band comes within 0.02 eV of its bottom at the zone-boundary point k = (0.5, 0, 0) too.", "Electrons, whose edge lies at Γ: 0.25 mₑ along b, 0.25 along c and over 60 normal to the bc plane, with a harmonic mean of 0.37. Within the layers the harmonic mean is 0.25. Their band comes within 0.02 eV of that edge at the zone-boundary point k = (0.5, 0, 0), where the gap counts as direct. Their density-of-states mass, with all bands and valleys, is 2.10 mₑ. Two bands meet at the edge, to within 5 meV.", "The remaining notes are on the crystal's structure and ground state.", "The ground state's band edges weren't searched for again with spin–orbit coupling, so its gap with that may be too wide."]}, "run_times": {"this_property": ["r²SCAN+rVV10 single point with band energies, 6 runs (70 atoms, 12 k-points): from 22 s (bands at 22 k-points) to 1.9 min (bands at 320 k-points) on 16 vCPUs (AMD EPYC), summing to 8.0 min.", "BoltzTraP2, band interpolation and Boltzmann transport (70 atoms, 4 bands, 679 irreducible k-points): 12 s on 4 vCPUs (AMD EPYC).", "Together these used 2.2 vCPU-hours."]}}